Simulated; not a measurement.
{"formula": "Sr3(BO3)2", "space_group": "Pnnm", "property": "band gap under pressure", "method": {"name": "r²SCAN, from cells of slightly less and more volume with the shape and atoms relaxed, at 0 K", "program": "dft", "known_error": "In our tests of r²SCAN on nine mostly stiff crystals without moments, the gap's dE/d ln V was on average 1.0 eV from the measured one and its dE/dP 7 meV per GPa, though a soft crystal's error per GPa can be many times that."}, "notes": ["The remaining notes are on the crystal's structure and ground state.", "The gap in r²SCAN is typically 20 to 30% too narrow, by our tests."], "structure": {"cell": {"a": 5.011, "b": 6.572, "c": 9.711}, "sites": [["Sr", "2a", 0, 0, 0], ["Sr", "4f", 0, 0.5, 0.188], ["B", "4g", 0.4686, 0.2622, 0], ["O", "4g", 0.265, 0.6856, 0], ["O", "8h", 0.167, 0.7261, 0.377]], "relaxed_in": "r²SCAN", "starting_structure": "a guess, made by putting other elements into another crystal's structure, and relaxing or resizing it with learned potentials"}, "values": {"gap_slope_with_pressure_meV_per_GPa": 49.2, "gap_slope_with_log_volume_eV": -4.17, "least_direct_gap_slope_with_log_volume_eV": -4.17, "hydrostatic_bulk_modulus_GPa": 84.7}, "ground_state": {"method": "r²SCAN", "program": "dft", "energy_above_hull_meV_per_atom": 59, "band_gap_eV": 4.18, "magnetic_order": "none"}, "notes_on_the_results": {"notes": ["With 2% less and more volume (steps of 0.02 in ln V), and the shape and atoms relaxed, the pressure changes by +1.78 and −1.61 GPa, which is a bulk modulus of 84.7 GPa. Each 1% of volume changes a by 0.24%, b by 0.39% and c by 0.37%.", "The r²SCAN gap changes by +83 meV when squeezed and by −84 meV when stretched, so dE/d ln V is −4.17 eV and dE/dP is 49.2 meV per GPa.", "The gap stays direct, so the least direct gap has nearly the same slope.", "The remaining notes are on the crystal's structure and ground state.", "The crystal lies 59 meV per atom above another structure of this formula, a measured one (COD 1100067) in space group R-3c."]}, "run_times": {"this_property": ["r²SCAN relaxation in a fixed cell, 6 runs (22 atoms, 120 k-points): from 8 s (1 step) to 46 s (5 steps) on 16 vCPUs, summing to 1.9 min.", "r²SCAN single point with band energies, 3 runs (22 atoms, 36 k-points, bands at 50 k-points): 9 to 10 s each on 16 vCPUs, summing to 29 s.", "Together these used 38 vCPU-minutes."]}}